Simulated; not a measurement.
{"formula": "Sr3Lu2O6", "space_group": "I4/mmm", "property": "spin–orbit splittings at the band edges", "method": {"name": "r²SCAN with spin–orbit coupling", "program": "dft", "known_error": "In our tests on 11 semiconductors with no atom heavier than tellurium, r²SCAN's split-off energies were typically 5% under the measured ones (in Carrier and Wei, arXiv:cond-mat/0403409), while its gaps are usually too narrow, and its spin splittings have had only one test against measurement (Sakano et al., arXiv:1205.3005)."}, "notes": ["The bands, and so the gap, were made self-consistent with spin–orbit coupling, with no atom moved.", "The crystal has an inversion, which with time reversal keeps every level twofold, so no band's spins are split.", "r²SCAN puts lutetium's filled 4f level too high, so it may form the valence top here or mix into it, where a real crystal's doesn't.", "Coordinates of k are in the reciprocal axes of the conventional cell.", "The remaining notes are on the crystal's structure and ground state.", "The gap in r²SCAN is typically 20 to 30% too narrow, by our tests."], "structure": {"cell": {"a": 4.215, "c": 20.238}, "sites": [["Sr", "2a", 0, 0, 0], ["Sr", "4e", 0, 0, 0.1819], ["Lu", "4e", 0, 0, 0.3996], ["O", "4e", 0, 0, 0.2982], ["O", "8g", 0, 0.5, 0.0806]], "relaxed_in": "r²SCAN", "starting_structure": "a guess, made by putting other elements into a structure that a learned potential had relaxed, and scaling its cell"}, "values": {"r²SCAN_gap_without_the_coupling_eV": 3.13, "r²SCAN_gap_with_the_coupling_eV": 2.89, "valence_top_at": "zone-boundary point k = (0, 0, 1)", "conduction_bottom_at": "Γ", "valence_spin_splitting_meV": 0, "valence_spin_splitting_coefficient_α_eV_Å": 0, "conduction_spin_splitting_meV": 0, "conduction_spin_splitting_coefficient_α_eV_Å": 0}, "ground_state": {"method": "r²SCAN", "program": "dft", "energy_above_hull_meV_per_atom": 125, "magnetic_order": "none"}, "notes_on_the_results": {"notes": ["Without the coupling, neither edge is a threefold level that lies clear of the other bands, so no split-off energy is given."]}, "run_times": {"this_property": ["r²SCAN+SOC single point with band energies (11 atoms, 64 k-points, with a search for the band edges over many further k-points): 11 s on 16 vCPUs (AMD EPYC)."]}}